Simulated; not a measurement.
{"formula": "CrAsTe", "space_group": "Pca2_1", "property": "magnetic ordering temperature, exchange couplings and magnons", "method": {"name": "r²SCAN linear response, with a classical Monte Carlo", "program": "The DFT code and UppASD 6.0.2", "known_error": "On insulators it came within a fifth of the measured ordering temperature for 10 of 16 in our first test, but within a quarter for only 3 of 11 in a second, where it gave 0.5 to 5 times the measured one."}, "notes": ["The spins are turned slightly, with all the electrons free to relax, and the energy is mapped on E = −Σ J e·e over pairs of unit vectors, so a positive J favours parallel spins.", "The magnons are from linear spin-wave theory without anisotropy.", "The response is on a k-mesh of 108 points, with 132 empty bands and a smearing of 0.05 eV.", "The Curie–Weiss temperature is much rougher than an ordering temperature, and can have the wrong sign where couplings compete.", "A coupling's neighbours are the number of such pairs that an atom of its first site has, on average.", "With the same couplings, quantum spins S would have mean-field and Curie–Weiss temperatures (S + 1)/S times as large as these classical ones.", "For Cr, Mn, Fe and Ni, r²SCAN's couplings are about 1.1 to 1.7 times too strong (judging by Alaei et al., arXiv:2504.15764). Classical spins order too low, which partly hides that in the temperature.", "The values leave out spin–orbit coupling.", "The remaining notes are on the crystal's structure and ground state.", "r²SCAN can choose the wrong magnetic order, or give one to a crystal that really has none."], "caution": "The crystal's structure or ground state is in some doubt; see the notes after the results.", "values": {"curie_temperature_K": 472, "mean_field_temperature_K": 618, "curie_weiss_temperature_K": 618, "model_keeps_the_order": true, "magnon_bandwidth_meV": 156, "spin_wave_stiffness_meV_Å2": 343, "exchange_stiffness_pJ_per_m": 6.3, "mean_spins_with_what_they_induce_μB": {"Cr": 3.0}, "chief_couplings": [{"pair": "Cr–Cr", "distance_Å": 4.35, "neighbours": 4, "J_meV": 21.3}, {"pair": "Cr–Cr", "distance_Å": 4.4, "neighbours": 2, "J_meV": 15.2}, {"pair": "Cr–Cr", "distance_Å": 4.65, "neighbours": 2, "J_meV": 9.4}, {"pair": "Cr–Cr", "distance_Å": 4.71, "neighbours": 4, "J_meV": 7.6}, {"pair": "Cr–Cr", "distance_Å": 6.4, "neighbours": 4, "J_meV": -1.4}, {"pair": "Cr–Cr", "distance_Å": 6.4, "neighbours": 2, "J_meV": -0.4}]}, "structure": {"cell": {"a": 6.395, "b": 6.403, "c": 6.397}, "sites": [["Cr", "4a", 0.0135, 0.2297, 0], ["As", "4a", 0.122, 0.1236, 0.3723], ["Te", "4a", 0.1136, 0.6401, 0.1087]], "relaxed_in": "r²SCAN", "starting_structure": "a calculated one from the Alexandria database"}, "ground_state": {"method": "r²SCAN", "program": "dft", "energy_above_hull_meV_per_atom": 6, "magnetic_order": "ferromagnetic"}, "notes_on_the_results": {"notes": ["In this calculation it is an insulator. The moment on As (0.16 μB) counts as induced, and not as a spin.", "All of one atom's couplings add up to: Cr +160 meV. The model fades them out between 7 and 14 Å, and each sum is of the faded ones, though the chief couplings are given whole.", "In the model this order is stable against every small turn, so no spiral, canting or other order lies lower.", "The remaining notes are on the crystal's structure and ground state.", "Without a U, the gap in r²SCAN of a compound with moments on an open d shell can be several times too narrow."]}, "run_times": {"this_property": ["r²SCAN single point (12 atoms, 54 k-points, spin-polarised, light settings): 19 s on 4 vCPUs (AMD EPYC).", "r²SCAN single point with exchange couplings (12 atoms, 108 k-points, spin-polarised): 4.6 min on 16 vCPUs (AMD EPYC).", "UppASD, classical Heisenberg Monte Carlo temperature scan with the model's ground state and spin waves (4 spins and 352 couplings per cell, supercells of some thousands of spins): 22 s on 16 vCPUs (AMD EPYC).", "Together these used 80 vCPU-minutes."]}}